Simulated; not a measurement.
{"title": "On GaN(0001), with three Cl for every four top Ga atoms, one Ga atom takes 1 tfac in exchange for the surface's halide", "sort": "ligand exchange", "process": "A model of a step in thermal atomic layer etching. Materials and reagents are varied systematically, so this pair needn't be a known or workable etch.", "surface": "GaN(0001), with three Cl for every four top Ga atoms. The reacting atom is one of the top Ga atoms, chosen for its bonds to Cl. It starts with 3 N and 2 Cl as neighbours, of which no Cl is terminal.", "notation": "Each energy is that of its equation's right side less the left, so it's negative where energy is released. What isn't in square brackets is a gas. tfac is trifluoroacetylacetonate.", "series": [{"series": "On chlorides, heavier halides and chlorinated surfaces, a metal atom takes 1 tfac in exchange for the surface's halide", "what_changes": "the surface", "here": "GaN(0001), with three Cl for every four top Ga atoms"}, {"series": "On GaN(0001), with three Cl for every four top Ga atoms, one Ga atom takes 1 of an anionic ligand in exchange for the surface's halide", "what_changes": "the ligand", "here": "tfac"}, {"series": "On GaN(0001), with three Cl for every four top Ga atoms, one Ga atom takes one tfac after another", "what_changes": "their number", "here": 1}], "method": {"slab": "The slab was cut from the bulk crystal, with 4 bilayers, and H on three in four of the back's N atoms, which fills its bands. The lowest 2 bilayers and those H are held. For this record DFT relaxed all but the 57 held atoms of the slab's 114 (Ga₄₈N₄₈H₉Cl₉), in a periodic cell of 11.01 by 11.01 Å at 120° (1.05 nm²) that is 32.5 Å high.", "dft": "Plane-wave PAW DFT in our DFT code, with a cutoff of 570 eV (around which the plane waves fade out), a 2×2 mesh of k-points shifted from Γ by 0.5 and 0.5 of a step, Gaussian smearing of 0.02 eV and a dipole correction. Each gas is one molecule in a box, at the same cutoff. Structures were converged on r²SCAN+rVV10's own forces, to 0.03 eV/Å unless a doubt says otherwise, by our optimiser, in which a learned potential only chooses the next point. Each energy is then a single point with a search for lower electronic states, magnetic ones included. The values in HSE06-D3(BJ), rev-vdW-DF2, RPBE and ωB97M-V are such single points on r²SCAN+rVV10's structures, and not those methods' own minima or saddles. RPBE has no dispersion term, so can put a state that dispersion binds, as it does a large adsorbed molecule, far too high.", "search": "Each changed surface was searched with the potential PET-MAD-S 1.6, learned from r²SCAN without spin, with D3(BJ) added, in 192 relaxations from random starts, short hot dynamics, ligands placed anew and hops of anions. Only forms in which every ligand is whole and bonded to the reacting atom, and no other metal atom has moved by over 1.6 Å, were counted. Molecules' shapes and spins were searched with the learned potential OrbMol-v2. DFT relaxed the lowest one or few of each, and its own lowest is given. A lower form may exist."}, "known_errors": ["This sort missed our check against the temperatures at which chlorosilanes and TiCl₄ begin to etch fluoride powders, which tests only an order. Over 17 cases, the energy of an atom's whole removal from one flat face in r²SCAN+rVV10 put 28 of 38 like pairs (74%) in the measured order, where the mark was 75% and chance gives 50%. Those cases rest on seven slabs, and no other ligand or sort of surface was tested.", "A search with twice the effort and another seed led DFT to a form of one of the changed surfaces over 0.1 eV lower in 11 of 46 repeated cases (by up to 1.33 eV). Those repeats were made without any deeper search. On halides, slabs with 1.5 to 2.1 times the atoms changed 12 cases' energies by 0.076 eV on average (2.1% of their mean size), and by at most 0.22. VASP, on the same structures and where it found the same total moments, changed 26 cases' energies by 0.035 eV on average (1.3% of their mean size), and by at most 0.18. A finer k-mesh changed 24 cases' energies by 0.007 eV on average (0.2% of their mean size), and by at most 0.08.", "With two or more ligands on the atom, one search alone can miss a far lower form. ", "Molecules and crystals passed our check of the changes between like cases, against measured or tabulated enthalpies, which include the vibrations that these energies lack. r²SCAN+rVV10's mean errors, with their shares of the enthalpies' mean size, were 0.17 eV (5%) for 19 sublimations of halides, 0.10 eV (9%) for 13 gaseous dimers and adducts, 0.31 eV (33%) for 9 gas reactions that each exchange two to four F for Cl (half of it from InF₃ alone) and 0.33 eV (35%) for 4 reactions that form gaseous acetylacetonates. In the first two groups its values mostly lie above the enthalpies. On r²SCAN+rVV10's structures the four shares were 4, 8, 50 and 52% in HSE06-D3(BJ); 11, 10, 39 and 46% in rev-vdW-DF2; 43, 42, 41 and 53% in RPBE; 4, 5, 35 and 24% in ωB97M-V.", "Energies are electronic ones, extrapolated to no smearing, with no zero-point, thermal or entropy terms and no spin–orbit coupling. They hold for this slab and coverage, and the slab's size wasn't varied for this case.", "These are differences between minima. No barrier was calculated, nor any decomposition of the ligands, and each gas is the one written molecule, though some would condense or form larger ones."], "doubts": ["The slab is undoped, so the field of the crystal's spontaneous polarisation isn't screened by carriers."], "values": [{"quantity": "energy to take up the last ligand from its acid", "definition": "[the starting surface] + Htfac → [the surface with 1 tfac on its Ga atom and 1 Cl fewer] + HCl", "eV": {"r²SCAN+rVV10": 0.01, "HSE06-D3(BJ)": 0.16, "rev-vdW-DF2": 0.36, "RPBE": 1.64, "ωB97M-V": -0.18}, "agreement": "The 4 methods with dispersion disagree on the sign, and span 0.54 eV."}], "notes": ["With 1 tfac, 1 of the surface's own Cl has gone to a new site, and that state's energy includes this, on which the methods can differ much."], "states": {"about": "All of these are r²SCAN+rVV10's, unless a key names another method. An atom's number is its place in the cell, and a bonded neighbour is any atom within about 1.3 times the sum of the covalent radii. A slab's gap and edges are those of the whole thin slab at its k-points, surface states and underside included, so they aren't the material's own. Those points omit Γ, so they can overstate even the slab's gap, and serve only to compare states. The dipole is the whole cell's, and is positive where its positive end is on top. Numbers differ from state to state. Positions are those of the reacting atom, its ligands and their bonded neighbours, or of the atoms around a vacancy, with the vacuum along +z.", "each": [{"state": "the starting surface", "formula": "Ga₄₈N₄₈H₉Cl₉", "bonded_neighbours_Å": {"Ga90": "N74 1.95, N78 1.97, N81 1.98, Cl111 2.58, Cl107 2.64"}, "bonds_that_tie_it_to_the_surface_Å": {"Ga90": [1.95, 1.97, 1.98, 2.58, 2.64]}, "bader_charges_e": {"Ga90": 1.68}, "gap_eV": {"r²SCAN+rVV10": 3.03, "HSE06-D3(BJ)": 3.75}, "band_edges_from_the_vacuum_eV": {"r²SCAN+rVV10": {"highest_filled": -7.92, "lowest_empty": -4.89}, "HSE06-D3(BJ)": {"highest_filled": -8.5, "lowest_empty": -4.75}}, "dipole_e_Å": -2.03, "positions_Å": "N74 3.71 -0.10 14.73; N78 3.63 3.10 14.79; N81 6.39 1.68 14.70; Ga90 4.57 1.50 15.44; Cl107 2.76 0.96 17.29; Cl111 6.00 0.35 17.26"}, {"state": "the surface with 1 tfac on its Ga atom and 1 Cl fewer", "formula": "Ga₄₈C₅H₁₃N₄₈O₂Cl₈F₃", "other_starts_relaxed_by_dft_lie_higher_by_eV": [0.0, 0.0, 0.03], "bonded_neighbours_Å": {"Ga90": "O123 1.91, N81 1.95, N74 1.95, N78 1.97"}, "bonds_that_tie_it_to_the_surface_Å": {"Ga90": [1.95, 1.95, 1.97]}, "ligands'_bonds_to_metal_atoms_Å": ["tfac: O114–Ga91 1.88, O123–Ga90 1.91"], "rise_from_its_starting_place_Å": 0.01, "bader_charges_e": {"Ga90": 1.77, "O114": -1.26, "O123": -1.28, "sum over the ligands": -0.71}, "gap_eV": {"r²SCAN+rVV10": 2.39, "HSE06-D3(BJ)": 3.11}, "band_edges_from_the_vacuum_eV": {"r²SCAN+rVV10": {"highest_filled": -6.8, "lowest_empty": -4.41}, "HSE06-D3(BJ)": {"highest_filled": -7.38, "lowest_empty": -4.27}}, "dipole_e_Å": -1.76, "positions_Å": "N74 3.72 -0.02 14.76; N78 3.60 3.20 14.83; N81 6.40 1.62 14.75; Ga90 4.57 1.60 15.45; Ga91 4.59 4.77 15.44; O114 4.68 5.25 17.25; C115 4.66 4.91 18.47; C116 4.54 6.06 19.49; F117 5.64 6.11 20.27; F118 4.38 7.25 18.93; F119 3.49 5.84 20.31; C120 4.73 3.67 19.05; C121 4.88 2.45 18.38; C122 4.92 1.22 19.21; O123 5.01 2.44 17.10; H124 4.68 3.63 20.13; H125 5.88 1.21 19.73; H126 4.83 0.31 18.62; H127 4.14 1.27 19.97"}, {"state": "Htfac", "formula": "C₅H₅O₂F₃", "bonded_neighbours_Å": {"H1": "O11 1.02"}, "bader_charges_e": {"H1": 0.65, "O11": -1.19}}, {"state": "HCl", "formula": "HCl", "bonded_neighbours_Å": {"H1": "Cl2 1.28"}, "bader_charges_e": {"H1": 0.29, "Cl2": -0.29}}]}, "run_times": ["r²SCAN+rVV10 relaxation in our DFT code, with the learned potential PET-MAD choosing the steps, 5 runs (114 to 127 atoms): 95 to 277 s each on 16 vCPUs (AMD EPYC, Intel Xeon).", "r²SCAN+rVV10 single point in our DFT code, with a search for lower electronic states, 5 runs (114 to 127 atoms): 192 to 247 s each on 16 vCPUs (AMD EPYC).", "search for low forms with the learned potential PET-MAD and D3(BJ), 2 runs (114 to 127 atoms): 2,286 to 3,644 s each on 16 vCPUs (AMD EPYC).", "rev-vdW-DF2 single point in our DFT code, with a search for lower electronic states, 2 runs (114 to 127 atoms): 143 to 173 s each on 16 vCPUs (AMD EPYC, Intel Xeon).", "RPBE single point in our DFT code, with a search for lower electronic states, 2 runs (114 to 127 atoms): 119 to 128 s each on 16 vCPUs (AMD EPYC).", "HSE06-D3(BJ) single point in our DFT code, with a search for lower electronic states, 2 runs (114 to 127 atoms): 27 to 34 s each on one H100.", "ωB97M-V single point in our DFT code, with a search for lower electronic states, 2 runs (114 to 127 atoms): 77 to 79 s each on one H100.", "search for a molecule's low forms with the learned potential OrbMol-v2, 2 runs (2 to 15 atoms): 9 to 101 s each on 8 vCPUs (AMD EPYC).", "r²SCAN+rVV10 relaxation of a molecule in our DFT code, with the learned potential OrbMol-v2 choosing the steps, 2 runs (2 to 15 atoms): 13 to 47 s each on 16 vCPUs (AMD EPYC).", "r²SCAN+rVV10 single point of a molecule in our DFT code, with a search for lower electronic states (15 atoms): 43 s on 16 vCPUs (AMD EPYC).", "rev-vdW-DF2 single point of a molecule in our DFT code, with a search for lower electronic states (15 atoms): 20 s on 16 vCPUs (AMD EPYC).", "RPBE single point of a molecule in our DFT code, with a search for lower electronic states (15 atoms): 10 s on 16 vCPUs (AMD EPYC).", "HSE06-D3(BJ) single point of a molecule in our DFT code, with a search for lower electronic states (15 atoms): 19 s on one H200.", "ωB97M-V single point of a molecule in our DFT code, with a search for lower electronic states (15 atoms): 22 s on one H200.", "r²SCAN+rVV10 single point of a molecule in our DFT code, with a search for lower electronic states (2 atoms): 37 s on 8 vCPUs (AMD EPYC).", "rev-vdW-DF2 single point of a molecule in our DFT code, with a search for lower electronic states (2 atoms): 21 s on 8 vCPUs (AMD EPYC).", "RPBE single point of a molecule in our DFT code, with a search for lower electronic states (2 atoms): 9 s on 8 vCPUs (AMD EPYC).", "HSE06-D3(BJ) single point of a molecule in our DFT code, with a search for lower electronic states (2 atoms): 17 s on 8 vCPUs (AMD EPYC).", "ωB97M-V single point of a molecule in our DFT code, with a search for lower electronic states (2 atoms): 60 s on 8 vCPUs (AMD EPYC)."]}